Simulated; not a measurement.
{"formula": "TaNb2Fe", "space_group": "I4/mmm", "property": "magnetocrystalline anisotropy and orbital moments", "method": {"name": "r²SCAN with spin–orbit coupling, in the projected form, by second variation, summed by tetrahedra", "program": "dft", "known_error": "On 20 ferromagnetic metals in our tests, given their measured structures and orders, it had the measured easy direction for 16 and the anisotropy constant within a factor of two for 10, but another order can reverse its sign. r²SCAN has no unique form for spins that can tilt. On 60 random magnets with small cells, in the DFT code but with smearing, older PAW data and coarser k-meshes, the spin–orbit part in its multicollinear form, which we trust less, differed from the projected form's by a median of 21%, and had the other sign for 6. In the projected form, second variation came within 10% of self-consistent runs for 56 of the 58 of those that had both."}, "notes": ["With so heavy an element, second variation can be a third off a self-consistent result.", "The anisotropy is for 0 K, and includes the dipolar energy. We haven't tested the orbital moments against measurements.", "An element's sites are numbered as they come in the structure.", "The remaining notes are on the crystal's structure and ground state.", "r²SCAN puts the magnetic metals Cr, Fe and Co too low in energy beside many of their compounds, so one that has been made can seem unstable, most of all where that element is among its competing phases.", "r²SCAN can give a metal moments that are too large, or that the real one lacks, and can choose the wrong order."], "structure": {"cell": {"a": 4.529, "c": 12.754}, "sites": [["Ta", "4e", 0, 0, 0.1319], ["Nb", "4c", 0, 0.5, 0], ["Nb", "4e", 0, 0, 0.3683], ["Fe", "4d", 0, 0.5, 0.25]], "relaxed_in": "r²SCAN", "starting_structure": "a calculated one from the Alexandria database"}, "values": {"anisotropy_constant_MJ_per_m3": 2.02, "anisotropy_energy_meV_per_magnetic_atom": 0.82, "easy_axis": "c", "direction_is_clear_of_the_k_point_error": true, "orbital_moments_μB": {"spins along c": {"Ta": -0.008, "Nb2": -0.012, "Fe": 0.056}, "spins along a": {"Ta": -0.012, "Nb2": -0.026, "Fe": 0.06}}}, "ground_state": {"method": "r²SCAN", "program": "dft", "energy_above_hull_meV_per_atom": 77, "magnetic_order": "antiferromagnetic"}, "notes_on_the_results": {"notes": ["In the calculated order, spins are parallel out to 4.53 Å, and opposed in all of the Fe–Fe pairs at 6.38 Å and in none at 6.41 Å. The real crystal's pattern can be another.", "Spin–orbit coupling is added to the collinear state by second variation. In r²SCAN the spin moments within atomic spheres are Ta ±0.31, Nb2 ±0.30, Fe ±1.99 μB. The magnetic atoms are taken to be those of Fe.", "The easy axis is c. Spins at right angles to it, along a, cost 0.82 meV per magnetic atom more, so K = 2.02 MJ/m³, to within about 0.07 from the k-points and how they are summed.", "In meV per magnetic atom, the energy along a less that along c is made of +0.79 from spin–orbit coupling in second variation with smearing, +0.05 from removing the smearing and −0.02 from the dipolar fields between the atoms (without a sample's shape). Half the change in each element's spin–orbit energy is Ta +0.58, Nb +0.18, Fe −0.09. That splits what two elements cause together equally between them, and would add up to the first part if second order were exact.", "Orbital moments are means over a site's atoms, projected on orthogonalised (Löwdin) atomic orbitals, in second variation, and positive where parallel to the atom's spin.", "The dipolar part is summed over the spin density of the run without spin–orbit coupling. It leaves out each atom's field on itself, taking an atom to be all the points that lie nearest to it.", "In its projected form, r²SCAN sees the spin density only along the direction that is being tested, so a tilt of the spins away from that direction has no exchange field.", "The finest k-mesh has 3,456 points. The directions' energies are summed on it by tetrahedra, which have no smearing but converge more slowly with the k-mesh. The density, the spin and orbital moments and the elements' shares have a Gaussian smearing of 0.1 eV. The PAW data and the cutoff, of 561 eV, are the defaults of the DFT code."]}, "run_times": {"this_property": ["r²SCAN single point (16 atoms, 128 k-points, spin-polarised): 65 s on 8 vCPUs (Intel Xeon).", "NumPy and SciPy, dipolar sum over the spin density: 13 s on 8 vCPUs (Intel Xeon).", "r²SCAN single point with force-theorem magnetic anisotropy, continued from the converged state, 3 runs (16 atoms, 128 k-points, spin-polarised): from 3.2 min to 20 min (3,456-point k-mesh for the non-self-consistent bands) on 8 vCPUs (Intel Xeon), summing to 32 min.", "Together these used 4.4 vCPU-hours."]}}